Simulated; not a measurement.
{"formula": "Sr9Ni7O21", "space_group": "R-3c", "property": "band gap", "method": {"name": "HSE06, without phonons or spin–orbit coupling", "program": "dft", "known_error": "In our tests on 44 magnetic insulators of 3d metals, HSE06 missed the measured gap, mostly an edge of absorption, by 0.7 eV on average, and was usually too wide."}, "notes": ["Excitations within a partly filled d shell can absorb light far below this gap.", "Coordinates of k are in the reciprocal axes of the conventional cell.", "The remaining notes are on the crystal's structure and ground state.", "r²SCAN+U can choose the wrong magnetic order, or give one to a crystal that really has none."], "caution": "The crystal's structure or ground state is in some doubt; see the notes after the results.", "values": {"band_gap_eV": 2.66, "gap_type": "indirect, but nearly direct", "valence_top_at": "zone-boundary point k = (0, 0.5, 1)", "conduction_bottom_at": "Γ", "least_direct_gap_eV": 2.68, "least_direct_gap_at": "zone-boundary point k = (0, 0.5, 1)", "sizes_of_the_largest_moments_within_atomic_spheres_μB": {"Ni": 1.7}}, "structure": {"cell": {"a": 9.486, "c": 35.733}, "sites": [["Sr", "18e", 0.3255, 0, 0.25], ["Sr", "36f", 0.0033, 0.3582, 0.3618], ["Ni", "6b", 0, 0, 0], ["Ni", "12c", 0, 0, 0.0683], ["Ni", "12c", 0, 0, 0.1407], ["Ni", "12c", 0, 0, 0.2152], ["O", "18e", 0.8504, 0, 0.25], ["O", "36f", 0.0251, 0.1655, 0.4015], ["O", "36f", 0.0007, 0.1599, 0.3152], ["O", "36f", 0.0191, 0.162, 0.5326]], "relaxed_in": "r²SCAN+U (U = 2.4 eV on Ni)", "starting_structure": "a calculated one from the Materials Project"}, "ground_state": {"method": "r²SCAN+U", "program": "dft", "energy_above_hull_meV_per_atom": 3, "band_gap_eV": 1.55, "magnetic_order": "antiferromagnetic", "kind_of_order_is_decided_in_this_method": false}, "notes_on_the_results": {"notes": ["The remaining notes are on the crystal's structure and ground state.", "The magnetic order is undecided, since the lowest states are too close to rank with confidence."]}, "run_times": {"this_property": ["HSE06 single point with band energies (74 atoms, 4 k-points, bands at 3 k-points, spin-polarised): 2.2 min on 32 vCPUs (AMD EPYC)."]}}